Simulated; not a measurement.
{"formula": "NaGaCl4", "space_group": "P2_12_12_1", "property": "band gap", "method": {"name": "HSE06, without phonons or spin–orbit coupling, but for the values that name the coupling", "program": "dft", "known_error": "In our tests on ten ionic halides to which it gave 4 to 6 eV, HSE06 was 1.1 to 2.6 eV narrower than the measured band gap."}, "values": {"band_gap_eV": 5.89, "gap_type": "direct", "valence_top_at": "Γ", "conduction_bottom_at": "Γ", "least_direct_gap_eV": 5.89, "band_gap_with_spin_orbit_eV": 5.87}, "structure": {"cell": {"a": 6.125, "b": 9.675, "c": 10.06}, "sites": [["Na", "4a", 0.0594, 0.0373, 0.3684], ["Ga", "4a", 0.0339, 0.7369, 0.7128], ["Cl", "4a", 0.1371, 0.5586, 0.5966], ["Cl", "4a", 0.1722, 0.7293, 0.913], ["Cl", "4a", 0.1751, 0.9246, 0.6245], ["Cl", "4a", 0.1769, 0.7568, 0.2844]], "relaxed_in": "r²SCAN+rVV10", "starting_structure": "a calculated one from the Materials Project"}, "ground_state": {"method": "r²SCAN+rVV10", "program": "dft", "energy_above_hull_meV_per_atom": 0, "band_gap_eV": 5.01, "magnetic_order": "none"}, "notes_on_the_results": {"notes": ["The gap with spin–orbit coupling is HSE06's, less the 0.02 eV that the coupling takes from the gap in r²SCAN on this structure."]}, "run_times": {"this_property": ["HSE06 single point with band energies (24 atoms, 12 k-points, bands at 6 k-points): 54 s on 16 vCPUs (Intel Xeon).", "r²SCAN single point (24 atoms, 16 k-points): 15 s on 4 vCPUs (AMD EPYC).", "r²SCAN single point (24 atoms, 72 k-points): 18 s on 16 vCPUs (AMD EPYC).", "r²SCAN single point with band energies (24 atoms, 16 k-points, bands at 54 k-points): 25 s on 16 vCPUs (AMD EPYC).", "r²SCAN single point with band energies (24 atoms, 16 k-points, bands at 4 k-points): 19 s on 4 vCPUs (AMD EPYC).", "r²SCAN+SOC single point with band energies (24 atoms, 16 k-points, with a search for the band edges over many further k-points): 2.7 min on 16 vCPUs (AMD EPYC).", "Together these used 71 vCPU-minutes.", "Of these, the runs added for a study of the band edges with spin–orbit coupling (methods run: r²SCAN, r²SCAN+SOC) used 56 vCPU-minutes.", "A calculation may also rest on runs that weren't added for it."]}}